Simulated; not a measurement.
{"molecule": "furan", "what": "How furan ionises, takes up an electron and breaks into ions, in the gas", "formula": "C4H4O", "smiles": "c1ccoc1", "about": "Each species is calculated as one molecule in vacuum, in its lowest form found. Molecules are chosen to fill series, and some have never been made.", "series": ["The ions of aromatic heterocycles, in the gas", "Ions by the loss of H from aromatic heterocycles, in the gas"], "method": {"program": "PySCF 2.15.1, with density fitting. Our own code converges most of its orbitals, by direct minimisation, moves the atoms, and does some of its sums in a faster order.", "structures": "Relaxed in ωB97X-D3(BJ) and def2-TZVP (def2-SVP on C and H past 12 atoms), with core potentials beyond Kr, and with diffuse s and p functions for an anion. Differences of its forces gave the harmonic vibrations. Hirshfeld's charges and spins rest on spherical, spin-restricted Hartree–Fock atoms in their ground configurations, with fractional fillings.", "search": "A neutral's shapes, conformers and spins were searched with the learned potential OrbMol-v2, and then with DFT. Each ion was relaxed in its likely spins, first in def2-SVP, from the neutral's structure, from forms that the potential proposed and, with up to 8 atoms, from stretched and bent ones. It's the lowest form that any start reached, even if its bonds changed. Other isomers weren't searched for, and may lie lower.", "energies": "Differences of single points on those structures, with all electrons and scalar relativity (X2C), in x2c-TZVPPall with diffuse s, p and d functions (on H, x2c-TZVPall with a diffuse s). Each electronic state is the lowest found in ωB97X-D3(BJ), and the other methods start from it. Open shells are unrestricted, and so is a singlet where that was found to lower it. The main method is ωB97M-V, whose VV10 term is added after convergence, and B2GP-PLYP is a double hybrid. Each species has the spin that is lowest in ωB97M-V, unless all three other functionals put another lower. PBE0, and r²SCAN more so, tend to spread a hole or an extra electron too widely, which makes such ions too stable. An anion counts only if it holds its electron, in ωB97M-V and at its own structure, since the energy of one that doesn't depends on the basis.", "CCSD(T)": "On BHandHLYP's determinant of the same state, in x2c-QZVPPall with diffuse s to f functions (on H, x2c-TZVPPall with diffuse s and p). The empty orbitals are cut to the natural ones with fillings over about 10⁻⁴, and MP2 adds the rest. The valence is correlated, with the outer core of groups 1 to 12 and the filled d shell of groups 13 and 14. It isn't extrapolated to a complete basis.", "shared_terms": "Every method's value includes the same spin–orbit shift, from two-component X2C with Boettger's screening, in a split-valence basis, with 30% exact and 70% non-collinear Slater exchange, whose spin part is scaled where a transition metal's spin would otherwise change. In tests that scaling itself lowered a state by up to 0.14 eV (2% of an ionisation energy), and which states had it isn't recorded. The shift can also miss much of a degenerate level's lowering, which matters most in small radicals of heavy metals. Adiabatic values and thresholds are for 0 K, with the same unscaled zero-point energies. Vertical ones have none. An affinity is positive where the anion lies below the neutral."}, "checks_against_measurements": ["On 58 measured vertical ionisation energies of main-group molecules (all closed-shell, and mostly halides, hydrides and organics), ωB97M-V is off by a mean of 0.14 eV (1.3%), which passes the limit of 3% that was set beforehand, as do its trends. Its mean signed error is -0.7%, and its largest is 0.64 eV. Its differences between related molecules are 8% off, and 123 of the 123 that are clearly not zero have the right sign. The other methods' mean errors are PBE0-D3(BJ) 2.6% on 58, r²SCAN-D4 3.9% on 58, B2GP-PLYP-D3(BJ) 1.5% on 58, CCSD(T) 0.8% on 57.", "On 34 measured adiabatic ionisation energies of main-group molecules (mostly small hydrides, halides and alkyls, and none of Ga, In, Sn or Zn), ωB97M-V is off by a mean of 0.16 eV (1.6%), which passes the limit of 3% that was set beforehand, as do its trends. Its mean signed error is -1.5%, and its largest is 0.49 eV. Its differences between related molecules are 6% off, and 62 of the 63 that are clearly not zero have the right sign. The other methods' mean errors are PBE0-D3(BJ) 2.0% on 52, r²SCAN-D4 2.6% on 52, B2GP-PLYP-D3(BJ) 1.4% on 52, CCSD(T) 0.7% on 52. Cases that ωB97M-V was probably fitted to don't count for it.", "On 16 measured thresholds of dissociative ionisation (of halomethanes, three hydrides and three carbonyls), ωB97M-V is off by a mean of 0.25 eV (2.1%), which passes the limit of 3% that was set beforehand, as do its trends. Its mean signed error is -2.1%, and its largest is 0.86 eV. Its differences between related molecules are 8% off, and 20 of the 21 that are clearly not zero have the right sign. The other methods' mean errors are PBE0-D3(BJ) 0.8% on 16, r²SCAN-D4 2.1% on 16, B2GP-PLYP-D3(BJ) 4.0% on 16, CCSD(T) 1.0% on 14.", "Vertical affinities and the other thresholds have no check of their own."], "check_of_the_search": "120 of these molecules, of up to 25 atoms, were drawn at random and calculated again from other starts, with twice the search. Of 63 main-group ones, 59 kept their ionisation energies and adiabatic affinity within 0.05 eV (about 0.5% of an ionisation energy), and in 1 a value changed by over 0.2 eV or only one search found the ion. Of 57 with a transition metal, 54 kept their ionisation energies and adiabatic affinity within 0.05 eV (about 0.5% of an ionisation energy), and in none a value changed by over 0.2 eV or only one search found the ion.", "check_in_a_second_code": "Psi4 1.11 repeated ωB97M-V's single points for 56 small molecules drawn at random, from its own first guess and with no search for the electronic state. Of 99 adiabatic ionisation energies and affinities, 88 agree within 0.02 eV (about 0.2% of an ionisation energy, or 1% of an affinity), and 9 differ by over 0.1 eV. In 8 of those Psi4's total energies are the higher, as they would be if it stopped in a higher state. The median difference is 0.3 meV. ", "ionisation": {"vertical_ionisation_energy": {"eV": {"ωB97M-V": 8.93, "PBE0-D3(BJ)": 8.89, "r²SCAN-D4": 8.82, "B2GP-PLYP-D3(BJ)": 8.98, "CCSD(T)": 9.09}, "agreement": "They agree on its sign, and span 0.27 eV (3% of ωB97M-V's).", "of_which_eV": {"spin–orbit": 0.0}}, "adiabatic_ionisation_energy": {"eV": {"ωB97M-V": 8.7, "PBE0-D3(BJ)": 8.65, "r²SCAN-D4": 8.59, "B2GP-PLYP-D3(BJ)": 8.74, "CCSD(T)": 8.84}, "agreement": "They agree on its sign, and span 0.25 eV (3% of ωB97M-V's).", "of_which_eV": {"zero-point": -0.03, "spin–orbit": 0.0}}, "the_ion's_relaxation_from_the_neutral's_structure_in_ωB97M-V_eV": -0.2, "the_orbital_that_is_emptied_in_ωB97M-V": {"percent_on": {"C 2p": 99}, "rms_radius_Å": 1.6, "without_that_electron_it_is_a": "doublet"}}, "attachment": {"notes": ["At the neutral's structure, furan⁻ isn't bound in these calculations, so no vertical affinity is given.", "No form of furan⁻ was found that holds its electron and lies less than 1 eV above furan, in ωB97X-D3(BJ) and without zero-point energy."]}, "breaking": {"a_threshold_is": "The least energy that an electron has to bring, for two parts at rest in their lowest forms. An ion can appear later than that, since no barrier or rate of breaking is calculated, and attachment happens only at the molecule's resonances, which aren't calculated either. A negative threshold means that the step gives out energy. To break a bond into neutrals or an ion pair, an electron usually has to excite the molecule first, which can take several eV more than the energy given. Only the breaks that are listed were calculated, and another, such as one within a ligand or the loss of H2 or HX, may need less.", "breaks": [{"parts": [{"species": "C4H3O (SMILES [c]1ccoc1)", "spins": {"C4H3O (SMILES [c]1ccoc1)": "doublet", "C4H3O⁺ (from the SMILES [c]1ccoc1)": "triplet", "C4H3O⁻ (from the SMILES [c]1ccoc1)": "singlet"}, "in_ωB97M-V_eV": {"adiabatic ionisation energy": 8.87, "adiabatic electron affinity": 1.67}}, {"species": "H", "name": "hydrogen atom", "spins": {"H": "doublet", "H⁺": "singlet", "H⁻": "singlet"}, "in_ωB97M-V_eV": {"adiabatic ionisation energy": 13.45, "adiabatic electron affinity": 0.76}}], "thresholds": [{"bond dissociation energy at 0 K": "furan → C4H3O (SMILES [c]1ccoc1) + H", "eV": {"ωB97M-V": 5.17, "PBE0-D3(BJ)": 4.99, "r²SCAN-D4": 4.9, "B2GP-PLYP-D3(BJ)": 5.09, "CCSD(T)": 5.12}, "agreement": "They agree on its sign, and span 0.27 eV (5% of ωB97M-V's).", "of_which_eV": {"zero-point": -0.34, "spin–orbit": 0.0}}, {"dissociative ionisation": "e⁻ + furan → C4H3O⁺ (from the SMILES [c]1ccoc1) + H + 2 e⁻", "eV": {"ωB97M-V": 14.03, "PBE0-D3(BJ)": 13.82, "r²SCAN-D4": 13.66, "B2GP-PLYP-D3(BJ)": 13.99, "CCSD(T)": 14.12}, "agreement": "They agree on its sign, and span 0.46 eV (3% of ωB97M-V's).", "of_which_eV": {"zero-point": -0.37, "spin–orbit": 0.0}, "dissociation_energy_of_furan⁺_into_these_in_ωB97M-V_eV": 5.33}, {"dissociative ionisation": "e⁻ + furan → C4H3O (SMILES [c]1ccoc1) + H⁺ + 2 e⁻", "eV": {"ωB97M-V": 18.62, "PBE0-D3(BJ)": 18.63, "r²SCAN-D4": 18.51, "B2GP-PLYP-D3(BJ)": 18.67, "CCSD(T)": 18.72}, "agreement": "They agree on its sign, and span 0.21 eV (1% of ωB97M-V's).", "of_which_eV": {"zero-point": -0.34, "spin–orbit": 0.0}, "dissociation_energy_of_furan⁺_into_these_in_ωB97M-V_eV": 9.92}, {"dissociative attachment": "e⁻ + furan → C4H3O⁻ (from the SMILES [c]1ccoc1) + H", "eV": {"ωB97M-V": 3.5, "PBE0-D3(BJ)": 3.53, "r²SCAN-D4": 3.48, "B2GP-PLYP-D3(BJ)": 3.49, "CCSD(T)": 3.46}, "agreement": "They agree on its sign, and span 0.07 eV (2% of ωB97M-V's).", "of_which_eV": {"zero-point": -0.39, "spin–orbit": 0.0}}, {"dissociative attachment": "e⁻ + furan → C4H3O (SMILES [c]1ccoc1) + H⁻", "eV": {"ωB97M-V": 4.4, "PBE0-D3(BJ)": 4.41, "r²SCAN-D4": 4.22, "B2GP-PLYP-D3(BJ)": 4.58, "CCSD(T)": 4.39}, "agreement": "They agree on its sign, and span 0.36 eV (8% of ωB97M-V's).", "of_which_eV": {"zero-point": -0.34, "spin–orbit": 0.0}}, {"ion pair": "e⁻ + furan → C4H3O⁺ (from the SMILES [c]1ccoc1) + H⁻ + e⁻", "eV": {"ωB97M-V": 13.27, "PBE0-D3(BJ)": 13.24, "r²SCAN-D4": 12.98, "B2GP-PLYP-D3(BJ)": 13.48, "CCSD(T)": 13.4}, "agreement": "They agree on its sign, and span 0.50 eV (4% of ωB97M-V's).", "of_which_eV": {"zero-point": -0.37, "spin–orbit": 0.0}}]}], "notes": ["In ωB97M-V the lowest dissociative ionisation here is e⁻ + furan → C4H3O⁺ (from the SMILES [c]1ccoc1) + H + 2 e⁻, at 14.03 eV. It's the lowest in the other methods too.", "In ωB97M-V the lowest dissociative attachment here is e⁻ + furan → C4H3O⁻ (from the SMILES [c]1ccoc1) + H, at 3.50 eV. It's the lowest in the other methods too."]}, "structures": [{"species": "furan", "spin": "singlet", "starts_relaxed": {"by the learned potential": 16, "by DFT": 1}, "in_ωB97X-D3(BJ)": {"parts": [{"part": "CH", "count": 1, "distances_Å": {"C–H": 1.079}, "Hirshfeld_charge_e": -0.03}, {"part": "CH", "count": 1, "distances_Å": {"C–C": 1.437, "C–H": 1.079}, "Hirshfeld_charge_e": -0.03}, {"part": "CH", "count": 2, "distances_Å": {"C–C": 1.353, "C–H": 1.078}, "Hirshfeld_charge_e": 0.08}, {"part": "O", "count": 1, "distances_Å": {"C–O": [1.359, 1.359]}, "Hirshfeld_charge_e": -0.09}], "zero_point_energy_eV": 1.926, "atoms_Å": "C 0.000 0.000 0.000; C 1.303 0.604 0.038; C 2.186 -0.418 0.106; O 1.536 -1.611 0.112; C 0.207 -1.336 0.046; H -0.955 0.500 -0.055; H 1.540 1.657 0.018; H 3.262 -0.466 0.153; H -0.452 -2.189 0.041"}}, {"species": "furan⁺", "spin": "doublet", "⟨S²⟩_in_ωB97M-V": 0.76, "starts_relaxed": {"by the learned potential": 22, "by DFT": 2}, "in_ωB97X-D3(BJ)": {"parts": [{"part": "CH", "count": 1, "distances_Å": {"C–H": 1.08}, "Hirshfeld_charge_e": 0.15, "Hirshfeld_spin": 0.1}, {"part": "CH", "count": 1, "distances_Å": {"C–C": 1.377, "C–H": 1.08}, "Hirshfeld_charge_e": 0.15, "Hirshfeld_spin": 0.1}, {"part": "CH", "count": 2, "distances_Å": {"C–C": 1.411, "C–H": 1.083}, "Hirshfeld_charge_e": 0.35, "Hirshfeld_spin": 0.4}, {"part": "O", "count": 1, "distances_Å": {"C–O": [1.343, 1.343]}, "Hirshfeld_charge_e": -0.01, "Hirshfeld_spin": 0.02}], "zero_point_energy_eV": 1.899, "atoms_Å": "C 0.000 0.000 0.000; C 1.377 -0.018 0.022; C 1.779 1.306 0.298; O 0.709 2.105 0.439; C -0.377 1.334 0.263; H -0.682 -0.819 -0.178; H 2.043 -0.854 -0.135; H 2.751 1.771 0.409; H -1.339 1.823 0.342"}}], "run_times": ["search over shapes, conformers and spins, with the learned potential OrbMol-v2, 2 runs (8 to 9 atoms): 22 to 24 s each on 4 vCPUs (Intel Xeon).", "ωB97X-D3(BJ) relaxations of a neutral species, with its vibrations, and its single points in four functionals and with spin–orbit coupling, and its ions at that structure, its Hartree–Fock orbitals and its dipole in small fields, in PySCF, 3 runs (1 to 9 atoms): 6 to 686 s each on 4 vCPUs (AMD EPYC, Intel Xeon).", "CCSD(T) in a quadruple-zeta basis, in PySCF, 5 runs (8 to 9 atoms): 177 to 441 s each on 8 vCPUs (AMD EPYC, Intel Xeon).", "search over the ions' shapes, conformers and spins, with the learned potential OrbMol-v2, 2 runs (8 to 9 atoms): 35 to 42 s each on 4 vCPUs (AMD EPYC).", "ωB97X-D3(BJ) relaxations of a cation, with its vibrations, and its single points in four functionals and with spin–orbit coupling, in PySCF, 3 runs (1 to 9 atoms): 4 to 542 s each on 4 vCPUs (AMD EPYC).", "ωB97X-D3(BJ) relaxations of an anion, in PySCF (9 atoms): 48 s on 4 vCPUs (AMD EPYC).", "ωB97X-D3(BJ) relaxations of an anion, with its vibrations, and its single points in four functionals and with spin–orbit coupling, in PySCF, 2 runs (1 to 8 atoms): 4 to 403 s each on 4 vCPUs (AMD EPYC).", "CCSD(T) in a quadruple-zeta basis, in PySCF, 3 runs (1 atoms): 4 s each on 4 vCPUs (AMD EPYC)."]}